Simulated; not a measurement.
{"formula": "GaTi4S8", "space_group": "F-43m", "property": "band gap", "method": {"name": "HSE06, without phonons or spin–orbit coupling", "program": "dft", "known_error": "In our tests on 44 magnetic insulators of 3d metals, HSE06 missed the measured gap, mostly an edge of absorption, by 0.7 eV on average, and was usually too wide."}, "notes": ["Whether the gap is direct is judged in the zone of the magnetic cell, which is twice as large as the crystal's primitive cell and folds its bands.", "HSE06 can hold up moments and open a false gap in a compound that is really a metal, as many with one d electron or a mixed valence are.", "The remaining notes are on the crystal's structure and ground state.", "Without a U, r²SCAN can turn an insulating sulfide or selenide with moments into a metal, as r²SCAN did GaV₄S₈ in our tests, though most such metals had no gap in HSE06 either.", "r²SCAN can give a metal moments that are too large, or that the real one lacks, and can choose the wrong order."], "caution": "Some of these results are doubtful; see the notes after them.", "structure": {"cell": {"a": 9.998}, "sites": [["Ga", "4a", 0, 0, 0], ["Ti", "16e", 0.3873, 0.3873, 0.3873], ["S", "16e", 0.1324, 0.1324, 0.1324], ["S", "16e", 0.6241, 0.6241, 0.6241]], "relaxed_in": "r²SCAN", "starting_structure": "a calculated one from the Materials Project"}, "values": {"band_gap_eV": 0.69, "gap_type": "indirect", "least_direct_gap_eV": 1.01, "sizes_of_the_largest_moments_within_atomic_spheres_μB": {"Ti": 0.62}}, "ground_state": {"method": "r²SCAN", "program": "dft", "energy_above_hull_meV_per_atom": 0, "band_gap_eV": 0.0, "magnetic_order": "antiferromagnetic"}, "notes_on_the_results": {"notes": ["HSE06's state is the lower of two that were found with the d or f orbitals filled differently, by 18 meV per atom.", "The structure was relaxed as a metal's, since r²SCAN leaves it no gap."]}, "run_times": {"this_property": ["HSE06 single point with band energies (26 atoms, 32 k-points, bands at 2 k-points, spin-polarised): 12 min on 16 vCPUs (AMD EPYC).", "HSE06 single point with band energies, 2 runs (26 atoms, 32 k-points, spin-polarised): 12 min (bands at 2 k-points) and 15 min (bands at 7 k-points) on 32 vCPUs (AMD EPYC).", "PBEsol+U single point, 8 runs (26 atoms, 4 k-points, spin-polarised): 19 s to 5.0 min each on 4 vCPUs, summing to 21 min.", "PBEsol+U search for the lowest filling of the orbitals (26 atoms, 4 k-points, spin-polarised, light settings): 6.6 min on 4 vCPUs (AMD EPYC).", "Together these used 19 vCPU-hours."]}}